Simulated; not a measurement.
{"formula": "CsAuCl3", "space_group": "Pm-3m", "property": "relaxed structure and formation energy", "method": {"name": "r²SCAN+rVV10", "program": "dft", "known_error": "On compounds with a large volume per atom in our tests, it missed measured formation enthalpies by 0.06 eV per atom and volumes by 1.7% on average. Its competing phases and elements may have used any of our builds. Put on one zero, their energies agreed within 0.13 meV per atom in nine of ten, but about one magnetic run in fifty ended in another state."}, "notes": ["A learned potential took the relaxation's first steps, and DFT finished it. No distortion of lower symmetry was looked for, except any that an order of spins or orbitals brings, so the crystal may be unstable against one.", "The values with spin–orbit coupling rest on a further run, with no atom moved. All the others leave it out.", "The hull is built from a list of measured and predicted phases of these elements, in the same method. Most of those were relaxed by a learned potential and then loosely by DFT, which in a few left the potential's cell as it was.", "In our tests the cohesive energies of 22 transition metals missed by 0.4 eV per atom on average, and a compound carries its elements' errors in proportion.", "The states at the Fermi level are averaged over about 0.1 eV.", "The formation energy is relative to bcc Cs, fcc Au and Cl₂ molecules.", "The relaxed crystal is itself among the listed phases, one from the Materials Project."], "caution": "Some of these results are doubtful; see the notes after them.", "values": {"formation_energy_eV_per_atom": -1.275, "energy_above_hull_meV_per_atom": 45, "cohesive_energy_eV_per_atom": 2.98, "band_gap_eV": 0.0, "states_at_fermi_level_per_eV_per_atom": 0.18, "unenhanced_sommerfeld_coefficient_mJ_per_K2_per_mol_of_atoms": 0.43, "density_g_per_cm3": 5.44, "volume_Å3_per_atom": 26.62, "magnetic_order": "none", "formation_energy_with_spin_orbit_eV_per_atom": -1.274, "band_gap_with_spin_orbit_eV": 0.0, "states_at_fermi_level_with_spin_orbit_per_eV_per_atom": 0.19, "dimensions_of_bonding": 3, "is_polar": false, "nearest_neighbours_Å": {"Au–Cl": 2.55, "Cs–Cl": 3.61}, "neighbours": {"Cs": "12 Cl at 3.61 Å [CsCl₁₂ cuboctahedron]", "Au": "6 Cl at 2.55 Å [AuCl₆ octahedron]", "Cl": "2 Au at 2.55 Å (180° apart) and 4 Cs at 3.61 Å"}, "lowest_mixture_of_other_formulas": [{"formula": "Cs3Au3Cl8", "space_group": "C2/c", "share_of_atoms": 0.7, "formation_energy_eV_per_atom": -1.327, "structure_is_by_analogy": true}, {"formula": "CsAuCl4", "space_group": "C2/c", "share_of_atoms": 0.3, "formation_energy_eV_per_atom": -1.208, "structure_is_from": "the Materials Project"}], "energy_above_that_mixture_meV_per_atom": 16}, "measured": ["Measured on CsAuCl3 (Fm-3m): volume 28.61 Å³/atom (diffraction)."], "structure": {"cell": {"a": 5.105}, "sites": [["Cs", "1a", 0, 0, 0], ["Au", "1b", 0.5, 0.5, 0.5], ["Cl", "3c", 0, 0.5, 0.5]], "relaxed_in": "r²SCAN+rVV10", "before_relaxation": {"source": "a calculated one from the Materials Project", "space_group": "Pm-3m", "cell": {"a": 5.207}, "sites": [["Cs", "1a", 0, 0, 0], ["Au", "1b", 0.5, 0.5, 0.5], ["Cl", "3c", 0, 0.5, 0.5]]}}, "notes_on_the_results": {"notes": ["Through its 6 Cl, Au shares corners with 6 Au (Au–Cl–Au 180°). That count leaves out Cs.", "The crystal lies 45 meV per atom above another structure of this formula, a measured one (COD 1010201) in space group I4/mmm. That structure has a formation energy of −1.320 eV per atom and 29.4 Å³ per atom, and is listed with 10 atoms in its primitive cell. On its own mesh of k-points, that structure's gap is 0.7 eV in r²SCAN+rVV10 (a full calculation, which looks between those k-points, may find it up to 1 eV narrower, or closed).", "No lower state came from starting with parallel or opposed spins. The first, coarse run had moments, which died in the relaxation.", "In our runs, under 1% of the halogen-rich crystals that began from a measured structure were metals without moments. So the real crystal may distort, split its valences or take moments, and have a gap, though HSE06 seldom opened one in such a metal's own structure."]}, "run_times": {"relaxation_and_ground_state": ["r²SCAN+rVV10 single point, 8 runs: from 6 s (5 atoms, 128 k-points, light settings) to 12 s (10 atoms, 64 k-points, spin-polarised, light settings) on 4 vCPUs (AMD EPYC), summing to 67 s.", "r²SCAN+rVV10 relaxation, 2 runs (5 atoms, 7×7×7 k-mesh, spin-polarised, 4 steps): 6 s each on 16 vCPUs (AMD EPYC).", "r²SCAN+rVV10 single point with band energies (5 atoms, 500 k-points, bands at 78 k-points): 12 s on 4 vCPUs (AMD EPYC).", "r²SCAN+rVV10 single point with density of states (5 atoms, 128 k-points, 1,024-point k-mesh for the density of states): 9 s on 4 vCPUs (AMD EPYC).", "r²SCAN+rVV10+SOC single point with density of states (5 atoms, 128 k-points, 1,024-point k-mesh for the density of states): 5 s on 16 vCPUs (AMD EPYC).", "Together these used 10 vCPU-minutes."]}}